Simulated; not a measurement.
{"formula": "SnS", "space_group": "Cmcm", "property": "point defect", "of": {"defect": "interstitial Sn"}, "method": {"name": "HSE06 supercell at one k-point, with the atoms held where r²SCAN+rVV10 left them after a search in PBEsol, and corrected for its size", "program": "VASP 6.6.1, with our DFT code for the band gap and the permittivities, and pydefect 0.10.1 for the correction", "known_error": "This sort of defect wasn't checked systematically, but donors' levels deeper than 0.1 eV were 0.3 eV from measured ones on average, and anion vacancies' 0.5 eV."}, "notes": ["Only the nearest neighbours are listed, so longer bonds may be left out.", "A shallow level's depth isn't the hybrid's own, since the model takes its mass and permittivity from the study in r²SCAN.", "The remaining notes are on the crystal's structure and ground state.", "A real form can lie above another if it is made at high pressure or temperature. DFT can also misrank two forms, as r²SCAN puts rutile above anatase, and hcp Co above bcc."], "caution": "Some of these results are doubtful; see the notes after them.", "structure": {"cell": {"a": 4.062, "b": 11.565, "c": 4.063}, "sites": [["Sn", "4c", 0, 0.1251, 0.25], ["S", "4c", 0, 0.3476, 0.25]], "relaxed_in": "r²SCAN+rVV10", "starting_structure": "a measured one from the Crystallography Open Database"}, "values": {"host_band_gap_eV": 0.57, "stable_charges": [2, 1, 0], "further_charges_may_be_stable": true, "transition_levels": [{"charges": "+2/+1", "above_valence_band_eV": 0.57, "below_conduction_band_eV": 0.0, "kind": "shallow donor"}, {"charges": "+1/0", "above_valence_band_eV": 0.57, "below_conduction_band_eV": 0.0, "kind": "shallow donor"}]}, "ground_state": {"method": "r²SCAN+rVV10", "program": "our DFT code", "energy_above_hull_meV_per_atom": 23, "magnetic_order": "none"}, "notes_on_the_results": {"notes": ["By its imaginary polar vibration the perfect crystal would distort at 0 K, and these numbers are for the undistorted form.", "Charges from +4 to 0 were calculated, in a supercell of 48 atoms whose images lie 11.6 Å apart. There, at one mean-value k-point, away from Γ, VASP relaxed 22 defect structures with PBEsol, and then, with r²SCAN+rVV10, the best at each charge that the defect held. A relaxation stops, often at its first step in the second functional, once it is predicted to gain under 4 meV more in the first or 8 meV in the second, and that gain is counted. One that runs out of steps may have up to 50 meV left. The size correction (after Kumagai and Oba) uses a static permittivity taken as 20 to over 200 by axis. In our DFT code's perturbation theory with r²SCAN a polar vibration is imaginary, at 97i cm⁻¹, so the crystal has no static permittivity of its own, and that vibration is taken as real and very soft.", "VASP then ran HSE06 on three of the defect's structures and on the perfect cell, with the atoms held. Those are the states that were stable in r²SCAN or might become so, and the hybrid hasn't tested any other charge. The valence-band top is the perfect cell's highest level, moved by r²SCAN's step from its k-point to the true top, and the gap of 0.6 eV is HSE06's by our DFT code. These values leave out spin–orbit coupling, which narrows the ground state's gap by 0.02 eV.", "As the Fermi level rises through the gap, the defect's charge goes from +2 to +1, then 0. (+2/+1) is shallow: no deeper state of its electron was found, and a hydrogen-like model with a calculated band mass of 0.22 free-electron masses binds it by under 0.01 eV. (+1/0) is shallow: no deeper state of its electron was found, and a hydrogen-like model with a calculated band mass of 0.22 free-electron masses binds it by under 0.01 eV. No negative state was found to be stable in the gap.", "Counting from the valence-band top, the study from r²SCAN+rVV10's energies, in the same gap, has (+2/+1) shallow, under 0.01 eV from the conduction-band bottom by a hydrogen-like model; (+1/0) shallow, under 0.01 eV from the conduction-band bottom by a hydrogen-like model.", "At a charge of +2, it has 3 S at 2.66 to 2.73 Å and 2 Sn at 2.79 to 3.06 Å, and one Sn atom has moved 1.1 Å away from it.", "In HSE06 some of the charge is in a band at a charge of +1, so that state is left out.", "No run was made at a negative charge, since the search stops where PBEsol shows no level of the defect's own for more electrons, so such a state isn't ruled out.", "These further numbers aren't settled. A state at a charge of +1 isn't counted, since some of the charge is in a band. If it is counted, then by HSE06's own states, at +2, +1 and 0, (+2/+1) lies 0.48 eV inside the conduction band. The energy of so spread an electron depends on the cell. At its one k-point, the perfect crystal's lowest empty level lies 0.74 eV above the conduction-band bottom, and the electron gains up to 0.11 eV by exchange with itself.", "The remaining notes are on the crystal's structure and ground state.", "The crystal lies 23 meV per atom above another structure of this formula, a measured one (COD 8104281) in space group Pnma.", "In r²SCAN+rVV10, a gap as narrow as this crystal's is often half the real one, or less."]}, "run_times": {"this_property": ["Our DFT code, r²SCAN single point, 2 runs (4 atoms): 4 s (120 k-points) and 5 s (400 k-points) on 4 vCPUs.", "Our DFT code, r²SCAN single point with band energies, 5 runs (4 atoms): from 3 s (240 k-points, bands at 10 k-points) to 15 s (240 k-points, bands at 239 k-points) on 4 vCPUs, summing to 32 s.", "Our DFT code, HSE06 single point with band energies (4 atoms, 300 k-points, bands at 5 k-points): 73 s on 16 vCPUs (AMD EPYC).", "Our DFT code, r²SCAN DFPT Γ-point phonons, permittivity and Born charges with their ground state (4 atoms, 240 k-points, 750-point k-mesh for the density and further k-points of its own for the field's response): 39 s on 16 vCPUs (AMD EPYC).", "pydefect, finite-size charge corrections, 22 runs: 2 to 3 s each on 4 vCPUs, summing to 49 s.", "Its runs, timed or not, include those on the perfect crystal, and the semilocal search for the defect's structures."]}}